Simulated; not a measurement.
{"formula": "CsLuP2O7", "space_group": "P2_1/c", "property": "band gap", "method": {"name": "HSE06, without phonons or spin–orbit coupling, but for the values that name the coupling", "program": "dft"}, "notes": ["Coordinates of k are in the reciprocal axes of the conventional cell."], "structure": {"cell": {"a": 7.898, "b": 10.751, "c": 8.74, "beta": 104.49}, "sites": [["Cs", "4e", 0.1967, 0.1917, 0.0515], ["Lu", "4e", 0.2371, 0.5996, 0.2552], ["P", "4e", 0.1313, 0.5956, 0.8251], ["P", "4e", 0.4252, 0.6292, 0.6835], ["O", "4e", -0.0016, 0.0019, 0.769], ["O", "4e", 0.0863, 0.727, 0.7624], ["O", "4e", 0.1523, 0.5857, 0.0006], ["O", "4e", 0.3186, 0.559, 0.7947], ["O", "4e", 0.3246, 0.6044, 0.5148], ["O", "4e", 0.395, 0.0695, 0.773], ["O", "4e", 0.4371, 0.7341, 0.2286]], "relaxed_in": "r²SCAN", "starting_structure": "a calculated one from the Materials Project"}, "values": {"band_gap_eV": 6.97, "gap_type": "indirect", "valence_top_at": "zone-boundary point k = (0.5, 0, 0)", "conduction_bottom_at": "Γ", "least_direct_gap_eV": 7.01, "least_direct_gap_at": "Γ", "band_gap_with_spin_orbit_eV": 6.92}, "ground_state": {"method": "r²SCAN", "program": "dft", "energy_above_hull_meV_per_atom": 0, "band_gap_eV": 5.88, "magnetic_order": "none"}, "notes_on_the_results": {"notes": ["The gap with spin–orbit coupling is HSE06's, less the 0.05 eV that the coupling takes from the gap in r²SCAN on this structure."], "on_the_method": {"known_error": "In our tests on 19 crystals other than halides to which it gave over 6 eV, HSE06 missed the measured gap, mostly an edge of absorption, by 0.65 eV on average, and was usually too narrow."}}, "run_times": {"this_property": ["HSE06 single point with band energies (44 atoms, 8 k-points, bands at 4 k-points): 35 s on 32 vCPUs (AMD EPYC).", "r²SCAN+SOC single point with band energies (44 atoms, 16 k-points, with a search for the band edges over many further k-points): 58 s on 16 vCPUs (AMD EPYC).", "Together these used 34 vCPU-minutes.", "Of these, the runs added for a study of the band edges with spin–orbit coupling (methods run: r²SCAN+SOC) used 15 vCPU-minutes.", "A calculation may also rest on runs that weren't added for it."]}}